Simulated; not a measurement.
{"material": "amorphous Ta₆₈Zr₁₈Al₁₄ oxide", "nominal_atomic_percent": {"Al": 4.28, "O": 69.42, "Ta": 20.8, "Zr": 5.5}, "how_its_cells_were_made": "The learned potential PET-MAD-S 1.6 cooled 6 melts of about 100 atoms (starting temperature 4100 to 4500 K) at 90 to 99 K/ps, with its pressure corrected to DFT's, to 45% of their starting temperature, and then to 300 K in a few ps. VASP, in r²SCAN+rVV10 without spin, then relaxed each glass's atoms and volume at 0 K. Springs kept the hot anions from pairing. So fast a quench leaves more disorder than a real glass has, and the composition may really crystallise or unmix.", "cell": "Number 5 of 6. One cell's values scatter about the glass's.", "atoms_in_the_cell": {"Al": 5, "O": 70, "Ta": 21, "Zr": 5}, "structure": {"method": "A learned potential's quench, last relaxed in r²SCAN+rVV10 by our DFT code.", "cubic_cell_side_angstrom": 10.934, "positions_angstrom": {"Al": [[7.06, 10.87, 1.84], [5.05, 3.95, 4.32], [6.66, 7.44, 8.69], [2.47, 2.24, 0.72], [5.31, 2.14, 1.7]], "O": [[1.88, 2.93, 7.35], [2.87, 9.67, 9.86], [4.25, 5.12, 3.0], [4.05, 0.15, 7.39], [2.21, 3.76, 1.47], [0.42, 6.33, 2.16], [7.47, 4.67, 6.95], [1.66, 6.04, 6.46], [1.03, 1.25, 0.85], [7.36, 2.22, 8.12], [3.74, 1.35, 1.56], [4.71, 2.76, 7.88], [7.24, 0.18, 9.61], [1.02, 2.47, 4.97], [3.96, 7.54, 5.73], [6.18, 7.61, 3.47], [9.29, 7.55, 0.9], [7.85, 0.28, 3.39], [8.92, 9.63, 5.48], [2.76, 2.53, 9.96], [5.73, 8.69, 9.55], [3.61, 4.85, 7.06], [9.84, 10.85, 8.97], [10.6, 4.62, 5.57], [5.64, 6.58, 0.71], [9.03, 2.69, 4.73], [5.54, 0.01, 2.75], [5.68, 2.63, 3.32], [8.49, 8.46, 9.32], [7.72, 1.01, 5.86], [3.46, 3.49, 4.94], [2.66, 6.45, 0.73], [5.95, 9.86, 5.48], [6.64, 1.32, 0.87], [9.48, 10.89, 0.86], [2.04, 9.66, 5.68], [10.42, 1.36, 3.29], [10.64, 2.4, 9.76], [4.01, 9.02, 3.89], [0.2, 7.93, 9.99], [6.05, 3.01, 5.71], [3.94, 8.73, 7.6], [0.6, 9.07, 1.46], [8.04, 3.33, 10.71], [4.02, 0.48, 4.8], [1.57, 0.59, 8.33], [3.38, 9.22, 1.31], [10.64, 0.33, 6.17], [2.56, 7.07, 9.1], [5.39, 5.49, 5.2], [8.8, 6.68, 5.58], [7.74, 5.4, 1.49], [5.22, 6.33, 8.07], [10.45, 9.89, 3.63], [9.95, 6.14, 8.1], [7.03, 7.91, 7.07], [1.86, 10.9, 3.01], [7.33, 9.41, 0.93], [8.64, 7.87, 3.28], [10.22, 5.19, 10.6], [1.32, 4.64, 3.86], [0.11, 7.63, 4.55], [6.06, 4.24, 9.22], [5.4, 3.49, 0.54], [10.91, 8.28, 7.0], [10.25, 3.5, 2.0], [4.67, 0.85, 9.68], [7.56, 6.28, 9.79], [9.83, 2.66, 7.25], [2.7, 6.97, 3.44]], "Ta": [[6.5, 5.07, 0.12], [5.55, 4.45, 7.35], [0.23, 9.37, 5.56], [4.48, 6.86, 4.02], [3.32, 6.75, 7.49], [10.44, 7.86, 2.58], [4.01, 9.69, 5.8], [3.62, 10.43, 2.62], [9.21, 0.52, 4.69], [9.83, 3.47, 0.15], [8.08, 2.93, 6.58], [0.21, 0.07, 1.99], [2.0, 4.09, 5.82], [10.73, 3.34, 3.94], [4.47, 9.95, 9.05], [9.64, 6.88, 9.82], [10.45, 6.42, 6.26], [2.3, 5.45, 2.27], [8.55, 10.1, 10.25], [10.78, 1.26, 8.15], [3.14, 1.8, 8.33]], "Zr": [[6.31, 2.13, 9.81], [5.97, 0.96, 4.66], [7.49, 8.25, 5.26], [2.04, 8.13, 10.87], [7.34, 7.43, 1.72]]}}, "density": {"method": "The volume that VASP's r²SCAN+rVV10 gave after the learned potential's quench.", "known_error": "It was 4% from the measured density (root mean square) in 45 oxide glasses and dense films.", "g_per_cm3": 7.0}, "thermal_conductivity": {"method": "Calculated by the harmonic theory of Allen and Feldman, in r²SCAN+rVV10 without spin, by our plane-wave PAW DFT code. That relaxed the cell's atoms again at its volume, to 0.003 eV/Å, and found its force constants by perturbation theory, at 500 eV and Γ. They were interpolated to 4×4×4 wavevectors, with the long-ranged forces of the Born charges. A mode's diffusivity sums its couplings to the others by the heat flux, and we gave that sum's delta function a Gaussian's standard deviation of 1.1 meV, which is four spacings of the lower half of the modes. The modes have Bose–Einstein statistics, and the structure is frozen at every temperature. Anharmonicity, the long free paths of sound waves, any electrons' heat and a film's interfaces are left out.", "known_error": "It usually reads low, and it failed its check on films. For about 55 bulk oxide glasses at room temperature, it gave a median 0.8 of the measured value, and 0.65 to 1.1 for eight in ten. About a quarter of those were measured as diffusivities, which we multiplied by our own heat capacities. For 19 oxide and nitride films the median was 0.8 too, but that range was 0.5 to 1.6, and it predicted the changes between one laboratory's films no better than assuming none. In–Zn and In–Ga–Zn oxides read 0.45 to 0.75, and no oxide of Hf or Zr could be checked. Other temperatures are nearly unchecked, and the cold values can be much lower still, as Si₃N₄'s was at 100 K.", "cautions": ["Some of these results are doubtful; see the notes after them."], "at_300_k_w_per_m_k": 0.798, "along_x_y_and_z_at_300_k_w_per_m_k": [0.776, 0.828, 0.789], "by_temperature_w_per_m_k": {"100 K": 0.402, "150 K": 0.552, "200 K": 0.66, "250 K": 0.739, "300 K": 0.798, "400 K": 0.875, "500 K": 0.92, "600 K": 0.948}, "notes_on_the_results": {"cautions": ["In this cell, some interpolated modes away from Γ are imaginary, and are left out."]}}, "dielectric_response": {"method": "Perturbation theory in r²SCAN+rVV10 by our DFT code, on a shifted 2×2×2 mesh, with the ions' part from the harmonic modes at Γ. One soft mode can dominate that part in a cell.", "known_error": "These weren't themselves checked against measurements. In 356 oxide cells both constants were a median 2% above those of a method in VASP, whose static constant erred by about 25% against measured oxides. That one was 1.6 to 1.8 times too high for five of nine films with much La or Zr, and only 0.4 to 0.6 of the four highest measured constants, those of Nb₂O₅, SrTa₂O₆, LaLuO₃ and a bismuth borate.", "electronic_dielectric_constant": 4.25, "static_dielectric_constant": 20.0, "mean_born_charges_e": {"Al": 3.27, "O": -2.4, "Ta": 5.93, "Zr": 5.38}}, "run_times": ["r²SCAN+rVV10 relaxation, perturbation theory with a field and Allen–Feldman sums in our DFT code (101 atoms): 662 s on 16 vCPUs (AMD EPYC)."]}